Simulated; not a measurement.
{"material": "amorphous SiO₂/largely crystalline HfO₂ with an oxide layer of 50% Al and 50% Ta", "family": "dipole layers between amorphous silica and largely crystalline hafnia", "design": {"dopant": "Ta", "codopant": "Al", "share": 50}, "added_cations_1e14_per_cm2": {"Al": 3.63, "Ta": 3.63}, "method": "Learned potentials made this structure. NEP89 quenched the two films, and PET-MAD relaxed them, and then, with every mass set to 25 u, melted the middle of the stack at 5000 K, held it at 3200 K for 4.5 ps, cooled it to 1400 K in 9 ps and then to 100 K, and relaxed it. r²SCAN at 500 eV (PAW, Γ point, dipole correction) then relaxed it for up to 12 steps, towards 0.12 eV/Å. Atoms tagged 0 stayed where the potentials put them, and those tagged 2 moved as one body. The undoped stacks' and crystalline oxides' values were calculated beforehand in the DFT code, with the same PAW files. A threshold shift is the vacuum step of a blank, which is the same stack with a layer of HfO₂, less this stack's.", "check_against_measurements": "This method missed its check: for six elements, differences between mean shifts were 0.32 V off, where 0.25 was allowed and predicting no change gives 0.44. That supports a large change's direction, and not its size. The other quantities are unchecked. Measured with Al alone, in other stacks: +40 mV for each 10¹⁴/cm² (Suarez-Segovia et al., IEEE Electron Device Letters), and +0.12 V for 0.56 nm of its oxide (Zheng et al., IEEE Transactions on Electron Devices, 2022).", "limits": "There is no silicon channel, gate metal or fixed charge, and the layer was put at the interface by hand. The potentials have no explicit long-range electrostatics. PET-MAD's energies favour large dipoles more than r²SCAN's do, so it probably exaggerates differences between layers. The slab's free faces can set its gap. The melt's height is fixed by an assumed volume for each oxide, which the added thickness mostly repeats.", "note": "This is one small glass. Its step scatters from glass to glass by 0.6 to 1.2 V, depending on the layer, so only the mean of many is a prediction. A state's shares are as the DFT code divides it among the atoms, and another division would give other shares.", "zero_of_the_shifts": "The blank only adds HfO₂ to HfO₂, which should shift nothing, yet its vacuum step lies 0.26 ± 0.05 V from that of the stack with no layer, for an unknown cause. So the zero of these shifts is unsure by about that much, and those from the blank were mostly more negative than the measured ones.", "threshold_shift_of_all_cells_V": {"mean": 0.101, "standard_error": 0.066, "cells": 125, "mean_from_the_stack_with_no_layer": 0.368}, "r2SCAN": {"vacuum_step_hafnia_less_silica_eV": -1.713, "slab_gap_eV": 3.969, "highest_filled_state_shares": {"O": 0.96, "Si": 0.01, "Hf": 0.01, "Ta": 0.01, "Al": 0.0}, "lowest_empty_state_shares": {"O": 0.35, "Si": 0.0, "Hf": 0.19, "Ta": 0.45, "Al": 0.01}, "threshold_shift_V": 0.164, "largest_force_left_eV_per_angstrom": 0.096, "dopants": {"Al": {"effective_coordination_number": 4.45, "oxygen_bond_angstrom": 1.815, "share_of_its_oxygens_on_Si": 0.29, "share_of_its_oxygens_on_Hf": 0.43}, "Ta": {"effective_coordination_number": 5.12, "oxygen_bond_angstrom": 1.937, "share_of_its_oxygens_on_Si": 0.35, "share_of_its_oxygens_on_Hf": 0.45}}, "Si_O_Si_bridges": 42, "oxygens_on_one_Si": 12, "O_O_bonds": 0}, "structure_from_the_learned_potentials": {"cell_angstrom": [10.5, 10.5, 29.0], "elements": "O O Si O O O O O O O Si O O O Si Si O O Si Si O O Si Si O O Si O Si Si O Si Si Si Si Si O Si Si O Si O Si O O O O O Si O O O O O O Si O O O O O O O Si O O Si O O O O O Hf O O Hf O O O O O Hf Hf Hf O Hf O O O O Hf O O O Hf O O Hf Hf O O O O O O O Hf O O O Hf Hf Hf O O O O O O O O Hf O O O Hf Hf Hf O Hf O Hf O O Hf O O O O Hf Hf Hf O O O Ta O O O Al O O Ta O O Ta O O O O Al O O O Al Al Ta O", "tags": "010111010010110100001001011111000111000000000101000011110111110111111000211212212211112222212211112211211212211121122121221121121222211211221221111111111111111111111111", "positions_angstrom": [[8.918, 8.432, 8.3], [3.472, 0.077, 12.574], [9.775, 1.052, 7.066], [7.798, 10.194, 10.041], [9.678, 8.629, 10.859], [5.487, 0.652, 10.995], [4.837, 8.443, 7.898], [0.245, 6.675, 13.943], [6.283, 1.078, 8.514], [0.777, 1.049, 6.479], [5.84, 7.382, 11.038], [5.702, 6.305, 5.469], [0.73, 0.258, 10.882], [4.879, 6.732, 9.891], [7.134, 6.383, 6.342], [3.296, 0.249, 14.231], [3.78, 4.45, 5.214], [2.109, 9.531, 5.354], [1.842, 8.138, 6.195], [5.511, 2.351, 7.868], [9.872, 10.302, 13.029], [2.535, 3.349, 7.168], [4.111, 5.93, 5.865], [8.633, 3.441, 10.369], [6.579, 3.515, 7.645], [1.28, 8.605, 12.415], [0.398, 1.476, 9.881], [3.838, 4.441, 11.925], [0.134, 9.558, 11.78], [8.425, 8.722, 9.834], [4.159, 5.885, 7.489], [8.142, 3.76, 7.367], [2.794, 3.078, 8.737], [0.359, 3.274, 13.38], [2.346, 4.715, 11.354], [1.543, 7.152, 13.089], [8.94, 2.442, 6.767], [2.239, 0.499, 6.052], [9.228, 8.556, 6.709], [8.087, 7.658, 5.94], [5.133, 6.892, 8.332], [8.111, 5.044, 6.342], [3.501, 2.99, 5.904], [4.367, 2.756, 8.937], [4.866, 2.257, 6.394], [10.071, 2.677, 10.576], [2.849, 6.98, 5.546], [6.143, 3.834, 13.03], [3.508, 9.333, 8.227], [3.264, 0.193, 7.333], [6.653, 6.576, 7.884], [2.259, 8.384, 7.764], [7.278, 7.706, 10.38], [1.936, 6.227, 11.784], [1.318, 3.783, 12.199], [4.326, 10.052, 11.273], [0.204, 7.961, 6.252], [2.392, 4.332, 9.767], [7.479, 2.293, 10.495], [5.913, 6.217, 12.121], [5.094, 8.668, 11.67], [0.918, 1.874, 13.952], [8.663, 4.085, 8.878], [6.772, 0.924, 10.054], [3.547, 9.751, 9.828], [8.318, 4.589, 11.438], [5.068, 5.003, 12.765], [1.826, 1.903, 9.265], [0.652, 4.142, 14.787], [9.102, 10.183, 6.457], [2.8, 1.732, 5.121], [9.939, 0.973, 8.686], [10.413, 7.96, 23.452], [5.177, 2.63, 19.924], [0.194, 4.907, 18.175], [6.913, 2.712, 23.454], [7.159, 1.7, 18.557], [1.666, 4.005, 23.826], [3.413, 1.237, 22.065], [4.463, 7.371, 16.736], [10.411, 9.211, 21.869], [3.413, 2.71, 23.452], [1.757, 1.082, 18.255], [0.005, 9.122, 19.633], [9.06, 1.103, 15.697], [5.615, 8.921, 16.145], [8.663, 1.566, 23.879], [3.413, 6.488, 22.067], [6.914, 6.487, 22.066], [8.661, 9.255, 23.826], [8.663, 5.374, 22.354], [4.517, 9.901, 14.897], [10.414, 6.489, 22.063], [1.662, 1.564, 23.877], [8.708, 5.764, 18.181], [8.611, 9.705, 20.02], [0.272, 10.275, 18.102], [10.297, 3.579, 19.809], [3.413, 7.961, 23.454], [5.163, 1.564, 23.878], [3.656, 2.616, 17.918], [7.152, 8.177, 15.379], [10.412, 1.238, 22.066], [5.233, 10.392, 20.193], [9.778, 8.883, 15.253], [5.164, 6.814, 23.878], [5.368, 6.108, 18.429], [6.912, 9.21, 21.87], [10.412, 3.962, 21.872], [5.001, 5.186, 20.217], [6.779, 8.995, 19.596], [7.898, 2.429, 16.632], [6.914, 7.96, 23.453], [10.146, 7.26, 18.844], [8.873, 3.494, 18.066], [5.159, 4.005, 23.827], [8.66, 4.007, 23.829], [1.612, 2.61, 19.604], [6.913, 1.238, 22.067], [4.942, 7.862, 19.552], [8.665, 6.814, 23.879], [5.163, 0.124, 22.354], [7.221, 7.287, 18.517], [1.607, 5.153, 20.238], [3.413, 3.961, 21.869], [3.467, 3.818, 19.735], [7.24, 3.307, 19.817], [1.662, 0.125, 22.351], [1.966, 7.927, 19.374], [5.163, 5.375, 22.354], [5.162, 9.255, 23.827], [8.662, 0.126, 22.354], [6.913, 3.96, 21.871], [1.698, 10.358, 20.248], [3.471, 9.204, 19.803], [1.661, 9.255, 23.825], [6.183, 9.865, 17.817], [8.77, 5.076, 20.192], [3.413, 9.209, 21.869], [10.413, 2.711, 23.454], [5.226, 1.239, 18.408], [1.662, 5.375, 22.354], [1.662, 6.814, 23.879], [9.303, 3.149, 13.192], [8.882, 2.385, 20.43], [1.478, 6.234, 18.571], [1.677, 6.31, 16.541], [2.999, 4.075, 15.677], [9.321, 6.268, 16.246], [8.697, 7.454, 15.003], [5.02, 4.929, 16.695], [3.266, 5.465, 18.414], [7.905, 4.455, 13.391], [2.714, 7.051, 14.235], [3.422, 1.773, 14.859], [10.414, 0.054, 14.824], [5.796, 2.107, 16.51], [1.839, 10.161, 14.764], [3.472, 10.45, 18.187], [8.186, 6.215, 13.814], [1.906, 2.692, 15.281], [1.165, 1.879, 16.613], [6.872, 4.778, 18.396], [4.688, 5.559, 14.226], [0.342, 5.768, 15.449], [4.443, 3.234, 16.365], [3.568, 5.98, 15.655], [7.806, 3.808, 15.237]]}, "structure_after_r2SCAN": {"cell_angstrom": [10.5, 10.5, 29.0], "elements": "O O Si O O O O O O O Si O O O Si Si O O Si Si O O Si Si O O Si O Si Si O Si Si Si Si Si O Si Si O Si O Si O O O O O Si O O O O O O Si O O O O O O O Si O O Si O O O O O Hf O O Hf O O O O O Hf Hf Hf O Hf O O O O Hf O O O Hf O O Hf Hf O O O O O O O Hf O O O Hf Hf Hf O O O O O O O O Hf O O O Hf Hf Hf O Hf O Hf O O Hf O O O O Hf Hf Hf O O O Ta O O O Al O O Ta O O Ta O O O O Al O O O Al Al Ta O", "tags": "010111010010110100001001011111000111000000000101000011110111110111111000211212212211112222212211112211211212211121122121221121121222211211221221111111111111111111111111", "positions_angstrom": [[8.918, 8.432, 8.3], [3.599, -0.019, 12.532], [9.775, 1.052, 7.066], [7.862, 10.154, 10.033], [9.757, 8.561, 10.858], [5.577, 0.596, 10.978], [4.837, 8.443, 7.898], [0.431, 6.506, 13.876], [6.283, 1.078, 8.514], [0.777, 1.049, 6.479], [5.929, 7.308, 11.007], [5.702, 6.305, 5.469], [0.797, 0.166, 10.841], [4.911, 6.703, 9.89], [7.134, 6.383, 6.342], [3.593, 0.022, 14.178], [3.78, 4.45, 5.214], [2.109, 9.531, 5.354], [1.842, 8.138, 6.195], [5.511, 2.351, 7.868], [10.129, 10.098, 13.087], [2.535, 3.349, 7.168], [4.111, 5.93, 5.865], [8.753, 3.367, 10.32], [6.579, 3.515, 7.645], [1.46, 8.446, 12.328], [0.472, 1.398, 9.849], [4.028, 4.285, 11.716], [0.289, 9.431, 11.757], [8.493, 8.685, 9.845], [4.159, 5.885, 7.489], [8.142, 3.76, 7.367], [2.794, 3.078, 8.737], [0.568, 3.006, 13.282], [2.49, 4.591, 11.297], [1.747, 7.005, 13.034], [8.94, 2.442, 6.767], [2.239, 0.499, 6.052], [9.228, 8.556, 6.709], [8.087, 7.658, 5.94], [5.133, 6.892, 8.332], [8.111, 5.044, 6.342], [3.501, 2.99, 5.904], [4.367, 2.756, 8.937], [4.866, 2.257, 6.394], [10.203, 2.644, 10.517], [2.849, 6.98, 5.546], [6.343, 3.628, 12.843], [3.508, 9.333, 8.227], [3.264, 0.193, 7.333], [6.653, 6.576, 7.884], [2.259, 8.384, 7.764], [7.359, 7.651, 10.362], [2.086, 6.084, 11.732], [1.54, 3.6, 12.154], [4.437, 9.976, 11.23], [0.204, 7.961, 6.252], [2.38, 4.328, 9.706], [7.594, 2.231, 10.469], [6.069, 6.093, 12.03], [5.196, 8.593, 11.649], [1.207, 1.626, 13.827], [8.663, 4.085, 8.878], [6.844, 0.887, 10.024], [3.594, 9.718, 9.828], [8.528, 4.499, 11.416], [5.276, 4.799, 12.565], [1.893, 1.841, 9.244], [0.851, 3.865, 14.702], [9.102, 10.183, 6.457], [2.8, 1.732, 5.121], [9.939, 0.973, 8.686], [10.838, 7.444, 23.175], [5.533, 2.147, 19.658], [0.572, 4.455, 17.914], [7.338, 2.196, 23.178], [7.52, 1.236, 18.313], [2.091, 3.489, 23.55], [3.838, 0.721, 21.788], [4.889, 6.971, 16.518], [10.836, 8.695, 21.592], [3.838, 2.195, 23.176], [2.169, 0.603, 18.007], [0.417, 8.66, 19.361], [9.31, 0.801, 15.579], [5.962, 8.562, 15.865], [9.088, 1.05, 23.602], [3.838, 5.972, 21.79], [7.339, 5.971, 21.79], [9.086, 8.739, 23.55], [9.088, 4.859, 22.077], [4.865, 9.674, 14.717], [10.839, 5.973, 21.786], [2.087, 1.048, 23.6], [9.084, 5.292, 17.958], [9.028, 9.236, 19.751], [0.72, 9.754, 17.786], [10.682, 3.076, 19.532], [3.838, 7.445, 23.177], [5.588, 1.049, 23.601], [3.956, 2.143, 17.668], [7.544, 7.957, 15.104], [10.838, 0.722, 21.789], [5.638, 9.907, 19.927], [10.143, 8.611, 15.252], [5.589, 6.299, 23.602], [5.774, 5.629, 18.149], [7.337, 8.694, 21.593], [10.837, 3.446, 21.595], [5.416, 4.685, 19.926], [7.191, 8.528, 19.311], [8.154, 2.101, 16.456], [7.339, 7.444, 23.177], [10.531, 6.779, 18.674], [9.263, 3.035, 17.877], [5.584, 3.49, 23.55], [9.085, 3.491, 23.552], [1.99, 2.108, 19.365], [7.338, 0.722, 21.79], [5.354, 7.382, 19.291], [9.09, 6.298, 23.602], [5.588, -0.392, 22.077], [7.621, 6.797, 18.29], [2.022, 4.641, 19.979], [3.838, 3.445, 21.592], [3.847, 3.348, 19.45], [7.626, 2.831, 19.572], [2.087, -0.391, 22.074], [2.353, 7.469, 19.175], [5.588, 4.859, 22.078], [5.587, 8.739, 23.55], [9.087, -0.39, 22.077], [7.338, 3.444, 21.594], [2.117, 9.904, 19.956], [3.898, 8.718, 19.526], [2.086, 8.739, 23.548], [6.574, 9.408, 17.558], [9.156, 4.584, 19.95], [3.838, 8.693, 21.593], [10.838, 2.195, 23.178], [5.591, 0.789, 18.137], [2.087, 4.859, 22.078], [2.087, 6.299, 23.602], [9.512, 2.877, 13.089], [9.27, 1.887, 20.17], [1.837, 5.788, 18.381], [1.978, 6.027, 16.393], [3.197, 3.776, 15.585], [9.621, 5.97, 16.091], [9.102, 7.191, 14.811], [5.334, 4.47, 16.429], [3.64, 5.053, 18.148], [8.114, 4.197, 13.317], [2.926, 6.809, 14.154], [3.72, 1.546, 14.842], [10.757, -0.213, 14.87], [6.091, 1.693, 16.29], [2.193, 9.9, 14.759], [3.878, 9.962, 17.9], [8.417, 5.934, 13.731], [2.1, 2.424, 15.193], [1.374, 1.455, 16.438], [7.254, 4.262, 18.091], [4.852, 5.269, 14.039], [0.634, 5.502, 15.319], [4.685, 2.774, 16.064], [3.838, 5.632, 15.53], [8.027, 3.545, 15.142]]}, "run_times": ["melt and quench of 2 cells with the learned potential PET-MAD, 64 runs (168 atoms): 2,241 to 5,120 s each on 4 vCPUs (AMD EPYC, Intel Xeon).", "r²SCAN relaxation, 128 runs (168 atoms): 85 to 1,260 s each on 16 vCPUs (AMD EPYC, Intel Xeon).", "HSE06 single point, 3 runs (168 atoms): 426 to 1,190 s each on 16 vCPUs (AMD EPYC, Intel Xeon)."]}